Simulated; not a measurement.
{"formula": "KCeSe2", "space_group": "R-3m", "property": "magnetic ground state among collinear orders", "method": {"name": "r²SCAN+rVV10", "program": "dft", "known_error": "On compounds of Ce, Yb and the actinides in our tests, it told rightly whether a magnet has a net moment or is an antiferromagnet in 29 of 41, and gave moments to 30 of 43 that have no magnetic order. Its competing phases and elements may have used any of our builds. Put on one zero, their energies agreed within 0.13 meV per atom in nine of ten, but about one magnetic run in fifty ended in another state."}, "notes": ["The moments are spins alone, and a site's is that within a sphere whose radius is about 0.4 of its atom's shortest bond.", "r²SCAN leaves the 4f electron of trivalent Ce at the Fermi level, which can make an insulator a metal. A partly filled 4f shell has several states in r²SCAN, and a calculation can end in one that is up to 0.1 eV per atom above the lowest.", "The moment on Ce is the spin alone, without the orbital moment, which opposes the spin and is usually larger."], "caution": "Some of these results are doubtful; see the notes after them.", "structure": {"cell": {"a": 4.367, "c": 22.611}, "sites": [["K", "3a", 0, 0, 0], ["Ce", "3b", 0, 0, 0.5], ["Se", "6c", 0, 0, 0.2379]], "relaxed_in": "r²SCAN+rVV10", "starting_structure": "a calculated one from the Alexandria database"}, "values": {"magnetic_order": "ferromagnetic", "kind_of_order_is_decided_in_this_method": false, "net_moment_μB_per_formula_unit": 1.0, "magnetisation_T": 0.094, "site_moments_μB": {"Ce": 1.01}, "list_of_orders": [{"order": "spins opposed in 2/3 of the Ce–Ce pairs at 4.37 Å and 1/3 at 7.95 Å", "energy_meV_per_magnetic_atom": -0.3}, {"order": "spins opposed in 2/3 of the Ce–Ce pairs at 4.37 Å and 2/3 at 7.95 Å", "energy_meV_per_magnetic_atom": -0.3}, {"order": "parallel spins", "energy_meV_per_magnetic_atom": 0}, {"order": "spins opposed in none of the Ce–Ce pairs at 4.37 Å and all at 7.95 Å", "energy_meV_per_magnetic_atom": 0.0}]}, "measured": ["Measured: saturation moment per atom 0.25 μB (in a saturating field, in the basal plane, 0.42 K, isothermal magnetization)."], "ground_state": {"method": "r²SCAN+rVV10", "program": "dft", "energy_above_hull_meV_per_atom": 0}, "notes_on_the_results": {"notes": ["By their coarse meshes of k-points, the list's energies can be several meV off.", "The lowest orders that were compared lie within 1 meV per magnetic atom of each other, so in this method the crystal would order only below about 10 K, if at all, unless other pairs of spins couple more strongly.", "The magnetic order is undecided, since the lowest states are too close to rank with confidence. One of them has opposed spins and no net moment, and the values are for another.", "No state is clearly lower than this one, of those found from five collinear starts. The list's distances and energies, per Ce, are from rougher runs with fewer k-points, on the structure relaxed from parallel spins. With the full k-points, and relaxed only where that promised a gain, the best other state lies 0.3 meV per Ce lower. That is so slight that parallel spins are shown by convention. The list leaves out the state without moments, which lies at +642.", "Beside the open 4f shell of trivalent Ce, the gap in r²SCAN+rVV10 usually opens at the 4f levels, and one of this size was typically a third of HSE06's in our tests."]}}